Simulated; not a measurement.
{"formula": "CsCoZrSe3", "space_group": "P2_1/m", "property": "Bader charges", "method": {"name": "r²SCAN+rVV10, with Bader's analysis of the density", "program": "our DFT code", "known_error": "In our tests on over 100 crystals, our DFT code's and VASP's mean charges of an element differed by 0.01 e in the median, and by about 0.3 e at most, in perchlorates, where our DFT code's match a calculation with all the electrons."}, "notes": ["Sites are numbered by element in the order of the structure's list, and are given only where an element's atoms differ by 0.05 e or more.", "A Bader charge is not an oxidation state: in a salt it's usually smaller, and in an alloy it also counts how the atoms share the space.", "Our own script averages the atoms' charges, and gives any maximum of the density on a bond between two like atoms of a non-metal or metalloid to those atoms.", "The remaining notes are on the crystal's structure and ground state.", "r²SCAN's large moments can open a gap in a chalcogenide or pnictide of Fe, Co or Ni that is really a metal, as FeSe is, though a real gap may also be over twice as wide.", "r²SCAN+rVV10 can choose the wrong magnetic order, or give one to a crystal that really has none."], "values": {"mean_charges_e": {"Cs": 0.8, "Co": 0.46, "Zr": 1.98, "Se": -1.08}, "charges_of_unlike_sites_e": {"Se1": -1.09, "Se2": -1.17, "Se3": -0.97}, "mean_basin_volumes_Å3": {"Cs": 36.1, "Co": 13.7, "Zr": 13.5, "Se": 32.3}}, "structure": {"cell": {"a": 9.373, "b": 3.862, "c": 10.004, "beta": 115.81}, "sites": [["Cs", "2e", 0.238, 0.25, 0.2571], ["Co", "2e", 0.0814, 0.25, 0.6072], ["Zr", "2e", 0.6919, 0.25, 0.1625], ["Se", "2e", 0.12, 0.25, 0.8619], ["Se", "2e", 0.5219, 0.25, 0.8558], ["Se", "2e", 0.7926, 0.25, 0.4533]], "relaxed_in": "r²SCAN+rVV10", "starting_structure": "a calculated one from the Alexandria database"}, "ground_state": {"method": "r²SCAN+rVV10", "program": "our DFT code", "energy_above_hull_meV_per_atom": 0, "magnetic_order": "antiferromagnetic"}, "run_times": {"this_property": ["Our DFT code, r²SCAN+rVV10 single point with Bader charges (12 atoms, 120 k-points, spin-polarised): 1.9 min on 16 vCPUs (Intel Xeon)."]}}